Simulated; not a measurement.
{"formula": "AgFe2Mo3O12", "space_group": "P-1", "property": "effective masses", "method": {"name": "r²SCAN+U without spin–orbit coupling or phonons, as the bare bands' conductivity masses, averaged over each edge's carriers at 300 K", "program": "The DFT code and BoltzTraP2 26.3.1"}, "notes": ["A carrier's mass is the harmonic mean over directions.", "The distance to the next band is the least at one k-point, among the states within 0.1 eV of the edge.", "The moments are held in their order, which a real crystal may have lost at 300 K. Another order, even of nearly the same energy, can halve or double a heavy mass.", "Values are capped at 50 mₑ. A heavier mass is only rough, and the interpolation's noise can make it far too light.", "These masses can depend strongly on the U, and with the same U two codes differed by a quarter in one of our tests. Real carriers in such a crystal may hop as small polarons, which are left out.", "The remaining notes are on the crystal's structure and ground state.", "In our tests on oxides, the gap in r²SCAN with a U missed measured ones by 0.5 eV on average, and was about as often too wide as too narrow.", "r²SCAN+U can choose the wrong magnetic order, or give one to a crystal that really has none."], "caution": "Some of these results are doubtful; see the notes after them.", "values": {"electron_mass_mₑ": 19, "electron_masses_by_direction_mₑ": {"along b": 6.5, "at 11° from [101]": "over 50", "at 24° from the normal to the bc plane": "over 50"}, "electron_density_of_states_mass_mₑ": 11, "effective_density_of_conduction_states_at_300_K_per_cm3": 9.2e+20, "distance_to_the_next_conduction_band_of_its_spin_eV": 0.0, "hole_mass_mₑ": 40, "hole_masses_by_direction_mₑ": {"along b": 14, "at 2° from the normal to the bc plane": "over 50", "at 6° from the normal to the ab plane": "over 50"}, "hole_density_of_states_mass_mₑ": 10, "effective_density_of_valence_states_at_300_K_per_cm3": 8.5e+20, "distance_to_the_next_valence_band_of_its_spin_eV": 0.08}, "structure": {"cell": {"a": 6.914, "b": 6.946, "c": 10.985, "alpha": 83.5, "beta": 81.46, "gamma": 81.69}, "sites": [["Ag", "2i", 0.0916, 0.352, 0.2831], ["Fe", "2i", 0.2717, 0.2702, 0.6063], ["Fe", "2i", 0.3233, 0.6832, 0.9939], ["Mo", "2i", 0.2063, 0.2197, 0.9523], ["Mo", "2i", 0.2166, 0.7856, 0.3166], ["Mo", "2i", 0.3979, 0.7386, 0.6455], ["O", "2i", 0.0066, 0.717, 0.4193], ["O", "2i", 0.0313, 0.7073, 0.9709], ["O", "2i", 0.1726, 0.0301, 0.2644], ["O", "2i", 0.2026, 0.2367, 0.79], ["O", "2i", 0.2394, 0.5622, 0.6266], ["O", "2i", 0.2503, 0.6413, 0.1901], ["O", "2i", 0.2873, 0.9793, 1.0011], ["O", "2i", 0.2986, 0.9802, 0.5988], ["O", "2i", 0.3493, 0.3197, 0.4217], ["O", "2i", 0.3759, 0.3725, 0.987], ["O", "2i", 0.4045, 0.7267, 0.8026], ["O", "2i", 0.4358, 0.7459, 0.3911]], "relaxed_in": "r²SCAN+U (U = 2.5 eV on Fe and 2.7 eV on Mo)", "starting_structure": "a calculated one from the Materials Project"}, "ground_state": {"method": "r²SCAN+U", "program": "dft", "energy_above_hull_meV_per_atom": 19, "magnetic_order": "antiferromagnetic"}, "notes_on_the_results": {"notes": ["Electrons: 6.54 mₑ along b, 350 at 11° from [101] and 1500 at 24° from the normal to the bc plane, with a harmonic mean of 19.2. Their density-of-states mass, with all bands and valleys, is 11.0 mₑ. At the edge's own wavevector, the next band of its spin lies 0.04 eV higher. Among the states within 0.1 eV of the edge, that vertical distance falls to zero.", "Holes: 13.6 mₑ along b, 770 at 2° from the normal to the bc plane and 3300 at 6° from the normal to the ab plane, with a harmonic mean of 39.8. Their density-of-states mass, with all bands and valleys, is 10.4 mₑ. At the edge's own wavevector, the next band of its spin lies 0.12 eV lower. Among the states within 0.1 eV of the edge, that vertical distance falls to about 0.08 eV.", "The magnetic cell is twice as large as the crystal's primitive cell. That folds the bands, so the next band can be the same one, brought from another wavevector."], "on_the_method": {"known_error": "We have no test on magnets or on bands as narrow as its electrons' and holes', whose masses depend strongly on the functional and the U, and whose real carriers often hop as small polarons."}}, "run_times": {"this_property": ["r²SCAN+U single point with band energies, 7 runs (72 atoms, 48 k-points, spin-polarised): from 1.8 min (bands at 1 k-point) to 8.5 min (bands at 160 k-points) on 16 vCPUs (AMD EPYC), summing to 42 min.", "BoltzTraP2, band interpolation and Boltzmann transport (72 atoms, 16 bands, 130 irreducible k-points): 3 s on 4 vCPUs (AMD EPYC).", "Together these used 11 vCPU-hours."]}}